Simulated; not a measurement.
{"step": "CH2C(O)CHC(CH2)O* → CH2C(O)CHC(CH)O* + H*", "covered_by": "CO*, 4 in the cell, or 3.9 a nm²", "face": "Ru(0001)", "about": "Part of a network of reactions for the thermal atomic layer deposition of Ru on itself. The slab was cut from the crystal at rev-vdW-DF2's lattice (a = 2.711, c = 4.276 Å), and is 6.4 Å thick, with its lowest 50% of atoms held. In rev-vdW-DF2's tests of this slab with Cl, CO and an adatom, a finer k-mesh than the energies' moved an energy of adsorption by up to 0.01 eV (0.5%), a wider cell (where the site was the same) by 0.01 eV (0.6%), and more held layers by 0.07 eV (3.3%), where the percentages are of those energies' mean size.", "method": "Plane-wave PAW DFT in our DFT code. rev-vdW-DF2 made the structures and vibrations, from starts that learned potentials proposed, and r²SCAN+rVV10, optB88-vdW and RPBE are single points on those structures. optB88-vdW is close kin to rev-vdW-DF2, so their agreement shows little. RPBE has no dispersion, so it binds large fragments too weakly, to the slab and to each other. A star marks what is adsorbed. Energies are electronic, with no zero-point energy unless they say so. PET-MAD ran with D3 dispersion. The slab is Ru64, with its lowest 32 atoms held, in a cell of 1.02 nm² by 22.5 Å, with a dipole correction. Its k-mesh is 2×2 shifted for structures and 3×3 shifted for energies, which are extrapolated from a Gaussian smearing of 0.2 eV. Each energy had a search for lower electronic states. rev-vdW-DF2's also tested for a magnet, and the other methods have spin only where it found one. In a bond or a structure the slab's atoms are marked (s) and the layer's (l), and z is from the slab's highest atom under the layer alone. Atoms count as bonded within 1.22 times the sum of their covalent radii plus 0.1 Å, and hollows of different stacking aren't told apart. Wavenumbers are with the slab held still, so by the reduced mass the stretch of a bond to one of its atoms is too low, by up to about half where that atom is much the lighter. The layer is held still too, so the stretch of a heavy atom's bond to one of its light atoms can be several times too low. The layer's copies are spectators, and whatever the equation names is added to them. Every structure has that same count, which stay whole on the slab but are arranged anew, and its energy is taken against the layer alone, as its own search arranged it, which needn't be the lowest way. What is added can squeeze the spectators into the rest of a small cell, which can cost more than on a wide face at this coverage. Only a metal atom that is added, bare or in a complex, may bond to spectators, and not if one of its ligands is their like. Any other bond to one counts as another species, and so as another step. Whether such a layer would form, or last at a process's temperature, isn't tested here. Each reactant and product is at its lowest found, in a cell of its own with the whole layer.", "the_layer_alone_in_rev-vdW-DF2": {"copies_by_their_bonds": {"C to 1 Ru": 4}}, "search": "The learned potential PET-MAD began 18 scans and 40 guesses with the bonds half made, tried tops in 64 further arrangements of the spectators, and refined the lowest. DFT tried 3 of its lowest paths, and a lower one may exist. Moves between sites, of the spectators too, are taken to be faster than the step.", "known_errors": ["Against 15 barriers of small molecules on Ru, Rh, Ir and NiAl, derived from measurements (three are those of functionals that match molecular beams, one of them RPBE), the mean absolute error was 0.41 eV (46% of the mean size) in rev-vdW-DF2, 0.50 (55%) in r²SCAN+rVV10, 0.35 (39%) in optB88-vdW and 0.16 (18%) in RPBE. On average rev-vdW-DF2 put the 7 from the gas 0.56 eV (77%) too low, the 5 splittings on the surface 0.29 eV (31%) too low and the 3 recombinations 0.28 eV (22%) too high. In rev-vdW-DF2, 29 differences between them of over 0.2 eV (0.87 on average) were 58% off, and 86% had the right sign. So rev-vdW-DF2 missed our pass mark (0.2 eV and 25%, with differences under 50% off and 85% right in sign). RPBE met it. Trends between faces are barely tested. No measured case had a halogen, a precursor or a large ligand, or was on Mo or a silicide.", "That check is of clean faces. Among spectators only two values were checked, water's binding among O on Ru and CO's barrier to burning among O on Rh (with 0.44 of a layer, against the measured 0.5), and the mean absolute error was 0.18 eV (20% of the mean size) in rev-vdW-DF2, 0.33 (37%) in r²SCAN+rVV10, 0.18 (21%) in optB88-vdW and 0.27 (30%) in RPBE. These are too few for a pass.", "A lower arrangement may exist. A fragment that is no step's reactant has seldom had such a start.", "Of 161 random states and tops on covered faces, a search twice as long from another seed found one lower by over 0.1 eV for 29 (18%), by 1.12 eV at most, and only a higher one for 25. It found one for 1 of the 2 that had none.", "In 14 random cases with no spin in the narrower cells, VASP's r²SCAN+rVV10 gave the saddles' heights over their two ends within 0.008 eV of this program's on average (1.0% of their mean size), and 0.04 eV at worst."], "outcome": "The top is a saddle that was converged on DFT's forces, with a negative curvature along its mode. DFT relaxations from its two sides gave the structures before and after it. Those could stop at 0.05 eV/Å, so either may be a shelf and no true minimum.", "top_above_the_reactants_eV": {"covered": {"rev-vdW-DF2": 1.07, "r²SCAN+rVV10": 1.04, "optB88-vdW": 1.11, "RPBE": 0.95, "range": "0.16 eV, 15% of their mean size (0.07 eV without RPBE)"}, "clean": {"rev-vdW-DF2": 0.96, "r²SCAN+rVV10": 0.98, "optB88-vdW": 1.09, "RPBE": 1.13}}, "top_above_the_products_eV": {"covered": {"rev-vdW-DF2": 0.58, "r²SCAN+rVV10": 0.66, "optB88-vdW": 0.64, "RPBE": 0.72, "range": "0.14 eV, 22% of their mean size (0.08 eV without RPBE)"}, "clean": {"rev-vdW-DF2": 0.54, "r²SCAN+rVV10": 0.56, "optB88-vdW": 0.53, "RPBE": 0.53}}, "reaction_energy_eV": {"covered": {"rev-vdW-DF2": 0.49, "r²SCAN+rVV10": 0.38, "optB88-vdW": 0.47, "RPBE": 0.23, "range": "0.26 eV, 66% of their mean size (0.11 eV without RPBE)", "signs": "agree"}, "clean": {"rev-vdW-DF2": 0.43, "r²SCAN+rVV10": 0.42, "optB88-vdW": 0.56, "RPBE": 0.59}}, "rise_of_the_top_from_the_clean_face_eV": {"rev-vdW-DF2": 0.23, "r²SCAN+rVV10": 0.29, "optB88-vdW": 0.26, "RPBE": 0.72, "range": "0.49 eV, 131% of their mean size (0.06 eV without RPBE)", "signs": "agree"}, "rates": {"about": "By transition-state theory, at kT/h over the highest in free energy of the top and the two sides, with no tunnelling, diffusion or count of equivalent paths. Where two fragments meet, a constant is per site, and is to be multiplied by both coverages. The adsorbate's atoms vibrate harmonically on a rigid slab, with imaginary modes and those under 50 cm⁻¹ raised to that, which understates the entropy of what is loosely bound. They leave out the layer's own vibrations and the entropy of its arrangements.", "°C": [200, 300, 400], "forward": {"rev-vdW-DF2_zero_point_change_to_the_top_eV": -0.18, "rev-vdW-DF2_prefactor_over_the_top_at_300_°C_per_s": "1.6e+13", "log10_rate_constant_per_s": {"rev-vdW-DF2": [3.6, 5.4, 6.6], "r²SCAN+rVV10": [4.0, 5.7, 6.9], "optB88-vdW": [3.2, 5.0, 6.3], "RPBE": [4.9, 6.4, 7.5], "range": [1.7, 1.4, 1.2], "range_without_RPBE": [0.8, 0.7, 0.6]}}, "backward": {"rev-vdW-DF2_zero_point_change_to_the_top_eV": 0.0, "rev-vdW-DF2_prefactor_over_the_top_at_300_°C_per_s": "9.9e+12", "log10_rate_constant_per_s": {"rev-vdW-DF2": [6.7, 7.9, 8.7], "r²SCAN+rVV10": [5.9, 7.2, 8.1], "optB88-vdW": [6.1, 7.4, 8.3], "RPBE": [5.3, 6.7, 7.6], "range": [1.4, 1.2, 1.1], "range_without_RPBE": [0.8, 0.7, 0.6]}}}, "in_rev-vdW-DF2": {"apart": {"CH2C(O)CHC(CH2)O*": "C to 1 Ru (×3); O to 1 Ru (×2)", "CH2C(O)CHC(CH)O*": "C to 3 Ru; C to 1 Ru (×4); O to 1 Ru (×2)", "H*": "H to 3 Ru"}, "along_the_path": {"before": {"eV_against_the_top_on_the_structures_mesh": -0.56, "parting_C9–H11_Å": 1.12, "bonded": "C to 1 Ru (×4); O to 2 Ru; C to 2 Ru; O to 1 Ru"}, "top": {"eV_against_the_top_on_the_structures_mesh": 0.0, "parting_C9–H11_Å": 1.68, "bonded": "C to 1 Ru (×4); O to 1 Ru (×2); C to 2 Ru; H to 1 Ru"}, "after": {"eV_against_the_top_on_the_structures_mesh": -0.37, "parting_C9–H11_Å": 2.82, "bonded": "C to 1 Ru (×4); O to 1 Ru (×2); C to 2 Ru; H to 3 Ru"}}, "at_the_top": {"bonds_to_the_slab_Å": {"C1–Ru(s)": [2.26], "C4–Ru(s)": [2.35], "O5–Ru(s)": [2.12], "C6–Ru(s)": [2.24], "C8–Ru(s)": [2.22], "C9–Ru(s)": [2.05, 2.18], "H11–Ru(s)": [1.65], "O12–Ru(s)": [2.06]}, "own_bonds_Å": {"C1–C4": 1.42, "C4–O5": 1.35, "C4–C6": 1.47, "C6–C8": 1.45, "C8–C9": 1.48, "C8–O12": 1.31}, "bader_charge_e": -1.15, "bader_charges_e": {"C1": -0.15, "C4": 0.53, "O5": -1.01, "C6": -0.11, "C8": 0.65, "C9": -0.32, "O12": -1.05}, "work_function_eV": {"the_layer_alone": 5.94, "with_it": 5.64}, "wavenumbers_cm-1": "746i 78 159 177 274 307 316 336 356 408 428 486 495 585 601 619 646 729 787 835 858 894 917 967 1060 1115 1193 1283 1318 1358 1403 1849 2970 2980 3051 3108", "to_the_nearest_spectators_Å": ["H10–O(l) 2.49", "H11–C(l) 2.75", "O5–C(l) 3.32"], "structure_Å": "C1 0.00 0.00 2.07; H2 0.94 -0.52 2.28; H3 -0.12 0.99 2.52; C4 -1.15 -0.83 1.97; O5 -1.01 -2.15 1.76; C6 -2.54 -0.36 2.11; H7 -3.24 -1.06 2.57; C8 -2.94 1.03 1.97; C9 -4.35 1.16 1.55; H10 -5.10 0.72 2.22; H11 -4.78 2.78 1.57; O12 -2.11 2.04 1.94; Ru(s) -0.55 0.04 -0.12; Ru(s) -1.94 -2.33 -0.14; Ru(s) -3.31 -0.01 0.04; Ru(s) -4.70 2.41 -0.04; Ru(s) -1.95 2.37 -0.09; O(l) -6.02 -1.58 2.55; C(l) -3.18 5.01 1.85; C(l) -3.48 -4.38 1.84"}}, "run_times": ["a search for a fragment's layers with the learned potential PET-MAD (104 atoms): 2,716 s on 16 vCPUs (AMD EPYC).", "anneals by molecular dynamics, and relaxations with a learned potential, and not DFT (72 atoms): 202 s on one shared H100.", "relaxations with a learned potential, and not DFT (72 atoms): 1 s on one shared H100.", "rev-vdW-DF2 relaxation of a slab in our DFT code, 4 runs (72 atoms): 74 to 137 s each on 16 vCPUs (AMD EPYC).", "rev-vdW-DF2 single point on a slab in our DFT code, with a search for lower electronic states, 3 runs (72 to 84 atoms): 20 to 278 s each on 16 vCPUs (AMD EPYC, Intel Xeon).", "a search for a fragment's poses with the learned potential PET-MAD (76 atoms): 197 s on 16 vCPUs (AMD EPYC).", "a search for a step's saddles with the learned potential PET-MAD, 2 runs (76 to 84 atoms): 969 to 1,579 s each on 16 vCPUs (AMD EPYC, Intel Xeon).", "a search for a fragment's poses among spectators with the learned potential PET-MAD (84 atoms): 381 s on 16 vCPUs (Intel Xeon).", "rev-vdW-DF2 search for a saddle and its ends in our DFT code, with the learned potential PET-MAD choosing the steps (84 atoms): 873 s on 16 vCPUs (Intel Xeon).", "r²SCAN+rVV10 single point on a slab in our DFT code, with a search for lower electronic states, 2 runs (72 to 84 atoms): 102 to 495 s each on 16 vCPUs (AMD EPYC, Intel Xeon).", "optB88-vdW single point on a slab in our DFT code, with a search for lower electronic states, 2 runs (72 to 84 atoms): 41 to 51 s each on 16 vCPUs (AMD EPYC).", "RPBE single point on a slab in our DFT code, with a search for lower electronic states, 2 runs (72 to 84 atoms): 32 to 41 s each on 16 vCPUs (AMD EPYC).", "rev-vdW-DF2 force constants of an adsorbate by finite differences in our DFT code, 2 runs (84 atoms): 680 to 1,067 s each on 16 vCPUs (Intel Xeon)."]}